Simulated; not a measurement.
{"formula": "Ba3PbCl8", "space_group": "I4/mmm", "property": "Bader charges", "method": {"name": "r²SCAN+rVV10, with Bader's analysis of the density", "program": "our DFT code", "known_error": "In our tests on over 100 crystals, our DFT code's and VASP's mean charges of an element differed by 0.01 e in the median, and by about 0.3 e at most, in perchlorates, where our DFT code's match a calculation with all the electrons."}, "notes": ["A Bader charge is not an oxidation state: in a salt it's usually smaller, and in an alloy it also counts how the atoms share the space.", "Our own script averages the atoms' charges, and gives any maximum of the density on a bond between two like atoms of a non-metal or metalloid to those atoms.", "The values leave out spin–orbit coupling.", "The remaining notes are on the crystal's structure and ground state.", "Without spin–orbit coupling, the gap in r²SCAN+rVV10 of a halide of Tl or Pb is typically about 10% too narrow.", "With spin–orbit coupling a gap in r²SCAN+rVV10 is usually too narrow, so it needn't be nearer the real one than the gap without."], "structure": {"cell": {"a": 7.208, "c": 14.403}, "sites": [["Ba", "2a", 0, 0, 0], ["Ba", "4d", 0, 0.5, 0.25], ["Pb", "2b", 0, 0, 0.5], ["Cl", "16m", 0.2442, 0.2442, 0.3776]], "relaxed_in": "r²SCAN+rVV10", "starting_structure": "a calculated one, made by putting other elements into a structure from the Materials Project or the Crystallography Open Database and relaxing it with the learned potential PET-OMat"}, "values": {"mean_charges_e": {"Ba": 1.62, "Pb": 1.4, "Cl": -0.78}, "mean_basin_volumes_Å3": {"Ba": 26.3, "Pb": 24.1, "Cl": 32.1}}, "ground_state": {"method": "r²SCAN+rVV10", "program": "our DFT code", "energy_above_hull_meV_per_atom": 26, "magnetic_order": "none"}, "notes_on_the_results": {"notes": ["The basins leave out 4% of the cell, where the density is under 0.001 electrons per bohr³."]}, "run_times": {"this_property": ["Our DFT code, r²SCAN+rVV10 single point with Bader charges (12 atoms, 5×5×5 k-mesh): 27 s on 4 vCPUs (Intel Xeon)."]}}